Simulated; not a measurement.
{"formula": "Ba3Tl4Sb4", "space_group": "Immm", "property": "orbital make-up of the electronic states", "method": {"name": "r²SCAN+rVV10, with Löwdin's projections of the states", "program": "our DFT code", "known_error": "In our tests on 61 crystals, our DFT code and VASP agreed within 0.05 eV on a centre and 1 point on a share nine times in ten, but another choice of orbitals often changes a share by 10 to 60% of itself, and typically moves a centre by 0.1 eV, or by 0.3 for an early metal's d and 0.7 for a metal's p."}, "notes": ["Our DFT code projects the states on free atoms' orbitals, made orthogonal by Löwdin's method, and our own script averages over energy, so counts and shares are approximate.", "A shell's centre is the mean energy of the middle 80% of its filled states, over all its element's atoms, and its marks are the means around their 10% and 90% points. Its count includes its share of the bonds, so a formally empty shell has one too.", "Energies are from the Fermi level, and states are counted down to −17 eV. A shell may have gaps between its marks, so its centre is a mean and needn't be a level. Weight in a distant band can pull a mark far out, and the centre too.", "Densities of states are of both spins, and are converged to about 5%, except beside narrow peaks and in dips. Those at the Fermi level are averaged over about 0.1 eV, so beside a steep edge they take in its tail.", "The rest of the states lies in shells that aren't named, such as most elements' outer s, or in no orbital, as between the atoms. Most metals' empty p shells aren't projected on, so their neighbours' counts and shares take in part of that weight.", "The empty d shell of Ba is projected on for the shares, and not for the counts.", "The d shell of Ba is wide enough to take in part of the neighbours' states, so its weight at the Fermi level can be too high.", "These states are calculated without spin–orbit coupling, which would split Ba 5p, Sb 5p and Tl 6p."], "values": {"filled_shells": {"Ba 5p": {"electrons_per_atom": 6.0, "centre_eV": -14.03, "lower_mark_eV": -14.4, "upper_mark_eV": -13.6}, "Tl 6s": {"electrons_per_atom": 1.7, "centre_eV": -5.92, "lower_mark_eV": -9.1, "upper_mark_eV": -1.5}, "Tl 6p": {"electrons_per_atom": 1.7, "centre_eV": null, "lower_mark_eV": null, "upper_mark_eV": -0.8}, "Sb 5s": {"electrons_per_atom": 1.7, "centre_eV": -8.69, "lower_mark_eV": -10.6, "upper_mark_eV": -4.9}, "Sb 5p": {"electrons_per_atom": 3.9, "centre_eV": -1.95, "lower_mark_eV": -5.4, "upper_mark_eV": -0.7}}, "states_at_the_fermi_level_per_eV_per_atom": 0.18, "mean_states_per_eV_per_atom_in_ranges_from_the_fermi_level": {"−1.5 to 0 eV": 0.56, "−0.3 to 0 eV": 0.2, "0 to 0.3 eV": 0.19, "0 to 1.5 eV": 0.39}, "shares_at_the_fermi_level_percent": {"Sb 5p": 34, "Tl 6p": 26, "Tl 6s": 20, "Ba 5d": 12, "Sb 5s": 5, "the rest": 4}, "states_at_the_fermi_level_per_eV_per_atom_of_its_element": {"Ba 5d": 0.075, "Tl 6s": 0.098, "Tl 6p": 0.13, "Sb 5s": 0.024, "Sb 5p": 0.16}}, "structure": {"cell": {"a": 4.752, "b": 9.664, "c": 16.611}, "sites": [["Ba", "2a", 0, 0, 0], ["Ba", "4j", 0.5, 0, 0.3861], ["Tl", "8l", 0, 0.3025, 0.3246], ["Sb", "4h", 0, 0.2195, 0.5], ["Sb", "4i", 0, 0, 0.2205]], "relaxed_in": "r²SCAN+rVV10", "starting_structure": "a calculated one from the Alexandria database"}, "ground_state": {"method": "r²SCAN+rVV10", "program": "our DFT code", "energy_above_hull_meV_per_atom": 5, "magnetic_order": "none"}, "notes_on_the_results": {"notes": ["Part of Tl 6p lies far down, among the s bands, which pull its lower mark down to −9.8 eV, and can pull its centre too, which comes out at −3.50 eV, so neither is given as a value.", "Within 1.5 eV of the Fermi level the density of states, per eV and atom and averaged over about 0.1 eV, is highest (0.84) at +1.35 eV. Within 1.5 eV of the Fermi level it is lowest (0.17) at −0.05 eV."]}, "run_times": {"this_property": ["Our DFT code, r²SCAN+rVV10 single point with density of states, 2 runs (11 atoms, 8×8×8 k-mesh, 15×15×15 k-mesh for the density of states): 2.1 to 3.0 min each on 16 vCPUs (Intel Xeon).", "Of these, the runs added for the analysis of the shells (methods run: r²SCAN+rVV10) used 34 vCPU-minutes.", "Of these, the runs added for the analysis of the Fermi level (methods run: r²SCAN+rVV10) used 48 vCPU-minutes.", "A calculation may also rest on runs that weren't added for it."]}}